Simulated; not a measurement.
{"material": "amorphous Y₀.₆Zn₀.₄O₁.₃ on GaN", "family": "amorphous insulators on GaN and silicon carbide", "design": {"channel": "GaN", "host": "Y", "guest": "Zn", "share": 0.4, "nitrogen": 0}, "what": "one cell of amorphous Y₀.₆Zn₀.₄O₁.₃", "formula": "Y28Zn19O61", "method": "Quenched from the melt with the learned potential PET-MAD, which also gave the vibrations, and relaxed with its cell in r²SCAN (our DFT code). The gap with vibrations is from one snapshot, so its difference from the gap at rest is noisy. A gap is at Γ. It passes over one filled level for every 20 anions, and up to as many empty ones that are spread over fewer than ten atoms. The optical permittivity is from r²SCAN in VASP.", "check_against_measurements": {"summary": "Barriers for holes were compared with 18 photoemission values from three groups, mostly of simple oxides on GaN. A change of insulator within one group's values was 0.63 eV off, against 1.03 eV for predicting no change, but among the metal oxides alone it was hardly better than predicting no change. Barriers for electrons failed the same check (1.6 eV off, no better than no change), and oxynitrides, the interface's own dipole and the other properties are unchecked.", "properties": {"barrier for holes": {"bar": "missed, with an error in a change of 0.63 eV, where 0.5 was allowed and predicting no change gives 1.03", "least_change_taken_as_resolved": "0.65 eV"}}, "failed": {"barrier for electrons": "an error in a change of 1.63 eV, against a bar of 0.50 and 1.60 for predicting no change"}}, "known_limit": "Against 12 measured cases on GaN and SiC, ten of this method's conduction edges were within about 0.8 eV, as often high as low. MgO's was about 3 eV too low, and that of an oxide of Al and Ti 1.5 eV too high. So a change in the barrier for electrons between insulators was no better than predicting none.", "caveats": ["By our own rule, a cell is partly crystallised if its cations' strongest Bragg peak is over half a perfect crystal's. Glassy ones have 0.15 to 0.4 of it, and some lie between.", "The hybrid's gaps of these glasses can miss those of real films by about 2 eV either way. Silica's is 9.9 eV against a measured 8.9 (Afanas'ev and Stesmans, 2000), and MgO's barriers on GaN are 2.3 eV for holes and 0.1 for electrons, against a measured 1.2 and 2.8 (Supardan and colleagues, 2019)."], "quench_ps": 14.4, "partly_crystallised": false, "density_g_cm3": 4.995, "optical_permittivity_zz": 3.685, "gap_ev": {"r2scan": 3.076, "hse06": 4.174, "dielectric_dependent_pbe0": 5.104, "dielectric_dependent_pbe0_with_vibrations": 5.033}, "cations": {"Y": {"anions_around": 6.179, "median_bond_angstrom": 2.28}, "Zn": {"anions_around": 3.895, "median_bond_angstrom": 1.97}}, "largest_force_left_ev_angstrom": 0.036, "structure_from_learned_potential": {"lattice_angstrom": [[11.61, 0.0, 0.0], [0.0, 11.61, 0.0], [0.0, 0.0, 11.61]], "sites_fractional": [["Y", 0.948, 0.3741, 0.4707], ["O", 0.3434, 0.3523, 0.6753], ["O", 0.3016, 0.9282, 0.9211], ["Y", 0.1705, 0.7013, 0.7907], ["Zn", 0.71, 0.2123, 0.8611], ["O", 0.8741, 0.9856, 0.6402], ["O", 0.2848, 0.508, 0.1127], ["Zn", 0.5869, 0.4605, 0.2255], ["O", 0.2919, 0.2352, 0.1383], ["O", 0.0195, 0.0486, 0.8586], ["O", 0.0913, 0.2877, 0.5656], ["O", 0.3719, 0.0666, 0.6777], ["O", 0.6038, 0.2544, 0.5709], ["O", 0.3544, 0.5948, 0.4052], ["Zn", 0.4991, 0.6885, 0.3732], ["Y", 0.4398, 0.6729, 0.0393], ["Zn", 0.9315, 0.9188, 0.7831], ["O", 0.0827, 0.2789, 0.8055], ["Y", 0.3827, 0.3733, 0.0283], ["Y", 0.2102, 0.1613, 0.4681], ["O", 0.8938, 0.5319, 0.3646], ["Y", 0.7345, 0.829, 0.4968], ["Y", 0.9943, 0.1635, 0.6756], ["Zn", 0.657, 0.2769, 0.4054], ["Zn", 0.1181, 0.0135, 0.2132], ["Zn", 0.992, 0.6388, 0.4536], ["O", 0.8406, 0.2232, 0.7613], ["Y", 0.4189, 0.247, 0.2884], ["O", 0.6081, 0.3415, 0.8188], ["O", 0.7714, 0.5834, 0.8532], ["O", 0.6125, 0.7616, 0.0236], ["O", 0.2633, 0.4367, 0.8826], ["Y", 0.7361, 0.1178, 0.6202], ["Y", 0.2764, 0.7267, 0.5231], ["O", 0.2698, 0.5826, 0.6515], ["Zn", 0.1242, 0.263, 0.1677], ["O", 0.509, 0.6186, 0.2144], ["O", 0.8654, 0.7116, 0.5652], ["O", 0.0265, 0.518, 0.571], ["Y", 0.6819, 0.4577, 0.9627], ["Y", 0.6424, 0.9613, 0.9225], ["O", 0.6144, 0.0913, 0.7751], ["Y", 0.1521, 0.429, 0.6824], ["Y", 0.0158, 0.9106, 0.5215], ["Y", 0.1206, 0.5249, 0.0023], ["Zn", 0.7871, 0.9177, 0.2627], ["O", 0.295, 0.8274, 0.6829], ["Y", 0.4693, 0.2195, 0.7269], ["O", 0.0286, 0.1253, 0.1103], ["O", 0.8634, 0.9291, 0.4083], ["Zn", 0.7581, 0.5566, 0.4662], ["Y", 0.6875, 0.7038, 0.1973], ["Y", 0.2094, 0.9808, 0.7536], ["O", 0.4024, 0.8285, 0.4072], ["Y", 0.916, 0.9727, 0.0407], ["O", 0.8351, 0.8094, 0.142], ["O", 0.6372, 0.8655, 0.3118], ["O", 0.0604, 0.8804, 0.126], ["O", 0.3596, 0.0896, 0.3773], ["O", 0.661, 0.6689, 0.4078], ["O", 0.7824, 0.293, 0.2938], ["O", 0.5866, 0.1479, 0.3082], ["O", 0.3026, 0.3185, 0.413], ["O", 0.0215, 0.3027, 0.3012], ["O", 0.5444, 0.0576, 0.054], ["O", 0.9898, 0.5777, 0.1304], ["O", 0.6165, 0.9734, 0.5486], ["O", 0.2732, 0.9763, 0.1675], ["O", 0.5365, 0.3945, 0.3688], ["O", 0.8738, 0.1952, 0.508], ["Y", 0.3626, 0.0725, 0.0359], ["O", 0.5381, 0.3258, 0.1284], ["Zn", 0.9913, 0.7337, 0.1297], ["Zn", 0.3162, 0.5907, 0.2462], ["Zn", 0.7409, 0.7255, 0.9204], ["O", 0.7947, 0.4539, 0.5904], ["O", 0.0401, 0.3599, 0.0549], ["Zn", 0.5083, 0.972, 0.6779], ["Zn", 0.3232, 0.8653, 0.2708], ["O", 0.4993, 0.5119, 0.958], ["O", 0.3079, 0.743, 0.1615], ["O", 0.0526, 0.5497, 0.8047], ["O", 0.5304, 0.5138, 0.6341], ["O", 0.3529, 0.6771, 0.8704], ["O", 0.7966, 0.3218, 0.0292], ["O", 0.1078, 0.7563, 0.454], ["Y", 0.4124, 0.5202, 0.7786], ["Y", 0.9156, 0.1413, 0.3255], ["O", 0.1264, 0.0471, 0.601], ["O", 0.0822, 0.0505, 0.3707], ["Zn", 0.2323, 0.272, 0.8519], ["O", 0.1269, 0.7144, 0.9692], ["Y", 0.4096, 0.4407, 0.5046], ["O", 0.818, 0.8686, 0.8969], ["Y", 0.9536, 0.2281, 0.9485], ["Y", 0.5176, 0.9941, 0.3892], ["Zn", 0.2092, 0.8362, 0.0481], ["Y", 0.6813, 0.1836, 0.1352], ["O", 0.0642, 0.8385, 0.7169], ["O", 0.7223, 0.5241, 0.1448], ["O", 0.8152, 0.058, 0.19], ["O", 0.3705, 0.2116, 0.9008], ["Y", 0.893, 0.5806, 0.7021], ["Zn", 0.6514, 0.4019, 0.6578], ["O", 0.555, 0.8582, 0.7878], ["Zn", 0.4014, 0.8234, 0.8173], ["Y", 0.8941, 0.4266, 0.1868], ["O", 0.7755, 0.1001, 0.9706]]}, "structure_after_r2scan": {"lattice_angstrom": [[11.467, -0.047, 0.197], [-0.047, 11.855, -0.073], [0.197, -0.073, 11.518]], "sites_fractional": [["Y", 0.9479, 0.3741, 0.4743], ["O", 0.3417, 0.3493, 0.6799], ["O", 0.2976, 0.9288, 0.9211], ["Y", 0.1684, 0.702, 0.7929], ["Zn", 0.7103, 0.2113, 0.8632], ["O", 0.8811, 0.9905, 0.6379], ["O", 0.2829, 0.5088, 0.1146], ["Zn", 0.585, 0.4626, 0.2286], ["O", 0.2936, 0.2354, 0.1421], ["O", 0.0237, 0.048, 0.8567], ["O", 0.0894, 0.2915, 0.5686], ["O", 0.3758, 0.0647, 0.6889], ["O", 0.6083, 0.2499, 0.572], ["O", 0.3515, 0.5949, 0.4071], ["Zn", 0.4954, 0.6913, 0.3707], ["Y", 0.4406, 0.6704, 0.0394], ["Zn", 0.9332, 0.92, 0.7779], ["O", 0.0843, 0.2799, 0.8069], ["Y", 0.3818, 0.373, 0.03], ["Y", 0.2006, 0.1683, 0.4588], ["O", 0.8919, 0.5263, 0.3685], ["Y", 0.7263, 0.8214, 0.4955], ["Y", 0.9991, 0.1629, 0.6775], ["Zn", 0.6575, 0.2744, 0.4055], ["Zn", 0.1206, 0.0158, 0.2078], ["Zn", 0.9891, 0.6375, 0.4528], ["O", 0.8417, 0.2222, 0.7586], ["Y", 0.4222, 0.2463, 0.2898], ["O", 0.6091, 0.3379, 0.8217], ["O", 0.7717, 0.5854, 0.8603], ["O", 0.6109, 0.7627, 0.0268], ["O", 0.2634, 0.4382, 0.8856], ["Y", 0.7399, 0.1154, 0.6167], ["Y", 0.2706, 0.7248, 0.5243], ["O", 0.2725, 0.5802, 0.6522], ["Zn", 0.1267, 0.2686, 0.1665], ["O", 0.5063, 0.6168, 0.2136], ["O", 0.8504, 0.7008, 0.5656], ["O", 0.0296, 0.5202, 0.5705], ["Y", 0.6815, 0.4548, 0.9646], ["Y", 0.6433, 0.963, 0.9223], ["O", 0.6162, 0.0911, 0.7766], ["Y", 0.1492, 0.4314, 0.6849], ["Y", 0.018, 0.9168, 0.5106], ["Y", 0.1208, 0.5255, 0.0047], ["Zn", 0.7877, 0.915, 0.2614], ["O", 0.2987, 0.8235, 0.6836], ["Y", 0.4719, 0.2185, 0.7268], ["O", 0.0276, 0.1295, 0.113], ["O", 0.8632, 0.9091, 0.4065], ["Zn", 0.7544, 0.5587, 0.4743], ["Y", 0.6884, 0.7032, 0.1956], ["Y", 0.2098, 0.9777, 0.7499], ["O", 0.3971, 0.8287, 0.4067], ["Y", 0.9183, 0.9745, 0.0369], ["O", 0.8356, 0.8085, 0.1334], ["O", 0.6338, 0.8601, 0.3123], ["O", 0.0615, 0.8861, 0.1219], ["O", 0.3593, 0.0947, 0.3841], ["O", 0.6566, 0.6639, 0.4066], ["O", 0.7837, 0.2906, 0.2875], ["O", 0.5878, 0.1462, 0.309], ["O", 0.3029, 0.3215, 0.4138], ["O", 0.0279, 0.3037, 0.306], ["O", 0.5418, 0.0622, 0.0534], ["O", 0.9888, 0.5808, 0.1356], ["O", 0.618, 0.9737, 0.5451], ["O", 0.281, 0.9786, 0.1727], ["O", 0.5385, 0.3909, 0.3715], ["O", 0.8767, 0.1935, 0.5018], ["Y", 0.3595, 0.0758, 0.0327], ["O", 0.5398, 0.3288, 0.1275], ["Zn", 0.9932, 0.7356, 0.1174], ["Zn", 0.3124, 0.5924, 0.2481], ["Zn", 0.7453, 0.729, 0.9231], ["O", 0.7959, 0.4535, 0.595], ["O", 0.0397, 0.3626, 0.0581], ["Zn", 0.5124, 0.9731, 0.6829], ["Zn", 0.3188, 0.8619, 0.2702], ["O", 0.4991, 0.512, 0.9567], ["O", 0.3032, 0.7422, 0.1604], ["O", 0.0514, 0.551, 0.8077], ["O", 0.5333, 0.5058, 0.6335], ["O", 0.3515, 0.678, 0.8726], ["O", 0.7968, 0.3208, 0.0259], ["O", 0.1039, 0.756, 0.4523], ["Y", 0.4121, 0.5211, 0.7807], ["Y", 0.9172, 0.148, 0.3149], ["O", 0.1332, 0.0488, 0.5965], ["O", 0.0762, 0.0508, 0.3668], ["Zn", 0.24, 0.2779, 0.8406], ["O", 0.1193, 0.7148, 0.973], ["Y", 0.4063, 0.4439, 0.5057], ["O", 0.818, 0.8724, 0.8956], ["Y", 0.9563, 0.2288, 0.9507], ["Y", 0.5146, 0.9944, 0.3893], ["Zn", 0.2111, 0.8362, 0.0458], ["Y", 0.6831, 0.184, 0.1336], ["O", 0.0659, 0.8351, 0.7134], ["O", 0.7235, 0.5244, 0.1451], ["O", 0.8122, 0.0543, 0.19], ["O", 0.3722, 0.2166, 0.9032], ["Y", 0.891, 0.5811, 0.7034], ["Zn", 0.6527, 0.3949, 0.6602], ["O", 0.5587, 0.8592, 0.7882], ["Zn", 0.4021, 0.8225, 0.8185], ["Y", 0.8925, 0.4312, 0.1893], ["O", 0.7784, 0.1005, 0.9702]]}, "run_times": ["r²SCAN and HSE06 on the channel's crystal in our DFT code (4 atoms): 11 s on 16 vCPUs (Intel Xeon).", "melt, quench and vibrations of the glass with PET-MAD, 6 runs (108 atoms): 1,004 to 2,085 s each on 4 vCPUs (AMD EPYC, Intel Xeon).", "r²SCAN relaxation of the glass in our DFT code, 6 runs (108 atoms): 96 to 757 s each on 16 vCPUs (AMD EPYC, Intel Xeon).", "levels of the glass in our DFT code, once with HSE06 and twice with dielectric-dependent PBE0, 6 runs (108 atoms): 250 to 491 s each on 16 vCPUs (AMD EPYC, Intel Xeon).", "melt and quench of the insulator on the channel with PET-MAD, 10 runs (292 atoms): 1,093 to 6,778 s each on 16 vCPUs (AMD EPYC, Intel Xeon).", "r²SCAN relaxation of the stack in our DFT code, 10 runs (382 atoms): 289 to 1,125 s each on 16 vCPUs (AMD EPYC, Intel Xeon)."]}